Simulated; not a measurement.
{"formula": "Ag2Cr3NbS8", "space_group": "P222_1", "property": "altermagnetism and spin splitting", "method": {"name": "r²SCAN", "program": "dft", "known_error": "Its classing of a given order agreed with a second analysis for all 137 antiferromagnets in our tests, so it is as sure as the calculated order and structure."}, "notes": ["The remaining notes are on the crystal's structure and ground state.", "r²SCAN can choose the wrong magnetic order, or give one to a crystal that really has none."], "caution": "The crystal's structure or ground state is in some doubt; see the notes after the results.", "structure": {"cell": {"a": 7.217, "b": 7.299, "c": 10.254}, "sites": [["Ag", "4e", 0.2332, 0.2407, 0.3776], ["Cr", "2a", 0.2544, 0, 0], ["Cr", "2b", 0.2567, 0.5, 0], ["Cr", "2c", 0, 0.7513, 0.25], ["Nb", "2d", 0.5, 0.7299, 0.25], ["S", "4e", 0.0391, 0.2514, 0.9837], ["S", "4e", 0.2441, 0.4833, 0.7622], ["S", "4e", 0.25, 0.0282, 0.7636], ["S", "4e", 0.4816, 0.2491, 0.989]], "relaxed_in": "r²SCAN", "starting_structure": "a calculated one from the Materials Project"}, "values": {"is_altermagnet": false, "largest_spin_moment_within_a_sphere_μB": 2.79, "best_other_order_less_best_altermagnet_meV_per_magnetic_atom": -17}, "ground_state": {"method": "r²SCAN", "program": "dft", "energy_above_hull_meV_per_atom": 10, "magnetic_order": "antiferromagnetic"}, "notes_on_the_results": {"notes": ["In the calculated order, spins are parallel out to 3.66 Å, and opposed in all of the Cr2–Cr2 pairs at 6.21 Å and in all of the Cr2–Cr3 pairs at 6.22 Å. An element's sites are numbered as they come in the structure. The real crystal's pattern can be another.", "It isn't an altermagnet, since a translation takes one spin's atoms to the other's, which makes the two spins' bands the same at every k-point. Of the orders that were searched, the best altermagnet lies 17 meV per Cr higher. That compares the best order of each sort on the structure and k-points of the search's rougher runs, and so leaves out what each gains by relaxing.", "The remaining notes are on the crystal's structure and ground state.", "Calculated moments can open a gap as narrow as this crystal's in one that is really a metal, as r²SCAN's do in TaSe₂, though a real gap may also be wider."]}}